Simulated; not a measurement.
{"formula": "Ti2Pt9Sb", "space_group": "P4/mmm", "property": "orbital make-up of the electronic states", "method": {"name": "r²SCAN, with Löwdin's projections of the states", "program": "our DFT code", "known_error": "In our tests on 61 crystals, our DFT code and VASP agreed within 0.05 eV on a centre and 1 point on a share nine times in ten, but another choice of orbitals often changes a share by 10 to 60% of itself, and typically moves a centre by 0.1 eV, or by 0.3 for an early metal's d and 0.7 for a metal's p."}, "notes": ["Our DFT code projects the states on free atoms' orbitals, made orthogonal by Löwdin's method, and our own script averages over energy, so counts and shares are approximate.", "A shell's centre is the mean energy of the middle 80% of its filled states, over all its element's atoms, and its marks are the means around their 10% and 90% points. Its count includes its share of the bonds, so a formally empty shell has one too.", "Energies are from the Fermi level, and states are counted down to −12 eV, or −17 for Ti 3d, Sb 5s and Sb 5p. A shell may have gaps between its marks, so its centre is a mean and needn't be a level. Weight in a distant band can pull a mark far out, and the centre too.", "Densities of states are of both spins, and are converged to about 5%, except beside narrow peaks and in dips. Those at the Fermi level are averaged over about 0.1 eV, so beside a steep edge they take in its tail.", "The rest of the states lies in shells that aren't named, such as most elements' outer s, or in no orbital, as between the atoms. Most metals' empty p shells aren't projected on, so their neighbours' counts and shares take in part of that weight.", "These states are calculated without spin–orbit coupling, which would split Pt 5d and Sb 5p."], "values": {"filled_shells": {"Ti 3d": {"electrons_per_atom": 2.7, "centre_eV": -3.48, "lower_mark_eV": -6.4, "upper_mark_eV": -1.1}, "Pt 5d": {"electrons_per_atom": 9.0, "centre_eV": -3.96, "lower_mark_eV": -6.4, "upper_mark_eV": -1.5}, "Sb 5s": {"electrons_per_atom": 1.7, "centre_eV": -10.63, "lower_mark_eV": -12.7, "upper_mark_eV": -2.6}, "Sb 5p": {"electrons_per_atom": 3.2, "centre_eV": -5.72, "lower_mark_eV": -8.2, "upper_mark_eV": -1.3}}, "states_at_the_fermi_level_per_eV_per_atom": 0.59, "mean_states_per_eV_per_atom_in_ranges_from_the_fermi_level": {"−1.5 to 0 eV": 0.52, "−0.3 to 0 eV": 0.48, "0 to 0.3 eV": 0.71, "0 to 1.5 eV": 1.06}, "shares_at_the_fermi_level_percent": {"Pt 5d": 58, "Ti 3d": 22, "Sb 5p": 14, "the rest": 5}, "states_at_the_fermi_level_per_eV_per_atom_of_its_element": {"Ti 3d": 0.78, "Pt 5d": 0.46, "Sb 5s": 0.035, "Sb 5p": 0.97}}, "structure": {"cell": {"a": 3.953, "c": 12}, "sites": [["Ti", "2g", 0, 0, 0.337], ["Pt", "1c", 0.5, 0.5, 0], ["Pt", "2e", 0, 0.5, 0.5], ["Pt", "2h", 0.5, 0.5, 0.3386], ["Pt", "4i", 0, 0.5, 0.18], ["Sb", "1a", 0, 0, 0]], "relaxed_in": "r²SCAN", "starting_structure": "a calculated one from the Alexandria database"}, "ground_state": {"method": "r²SCAN", "program": "our DFT code", "energy_above_hull_meV_per_atom": 52, "magnetic_order": "none"}, "notes_on_the_results": {"notes": ["Within 1.5 eV of the Fermi level the density of states, per eV and atom and averaged over about 0.1 eV, is highest (1.69) at +0.90 eV. It stays above half of that from +0.48 to +1.33 eV. Within 1.5 eV of the Fermi level it is lowest (0.45) at −0.35 eV."]}, "run_times": {"this_property": ["Our DFT code, r²SCAN single point with density of states (12 atoms, 243 k-points, 1,734-point k-mesh for the density of states): 37 s on 16 vCPUs (Intel Xeon)."]}}